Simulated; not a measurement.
{"formula": "Fe2CoCuN", "space_group": "P4/mmm", "property": "magnetic ground state among collinear orders", "method": {"name": "r²SCAN", "program": "dft", "known_error": "On metals of V to Ni other than oxides and halides in our tests, it told rightly whether a magnet has a net moment or is an antiferromagnet in 82 of 96, made strong magnets' net moments 14% too large on average, and gave moments to 13 of 22 that have no magnetic order. Its competing phases and elements may have used any of our builds. Put on one zero, their energies agreed within 0.13 meV per atom in nine of ten, but about one magnetic run in fifty ended in another state."}, "notes": ["The moments are spins alone, and a site's is that within a sphere whose radius is about 0.4 of its atom's shortest bond.", "Moments that are too large can reverse the polarisation's sign, as they do in iron.", "In our tests r²SCAN made most magnetic metals' net moments too large, a few by over half. A weak moment can be several times too large, and even a large one may not be real."], "caution": "Some of these results are doubtful; see the notes after them.", "values": {"magnetic_order": "ferromagnetic", "kind_of_order_is_decided_in_this_method": true, "net_moment_μB_per_formula_unit": 6.98, "magnetisation_T": 1.52, "site_moments_μB": {"Fe": 2.55, "Co": 1.55, "Cu": 0.06}, "spin_polarisation_at_fermi_level_percent": -79, "list_of_orders": [{"order": "parallel spins", "energy_meV_per_magnetic_atom": 0}, {"order": "spins opposed in half of the Co–Fe pairs at 2.66 Å, none of the Fe–Fe pairs at 2.67 Å, all of the Co–Co pairs at 3.73 Å and none of the bridged Fe–Fe pairs at 3.78 Å", "energy_meV_per_magnetic_atom": 66}, {"order": "spins opposed in 1/4 of the Co–Fe pairs at 2.66 Å, 1/4 of the Fe–Fe pairs at 2.67 Å, half of the Co–Co pairs at 3.73 Å and half of the bridged Fe–Fe pairs at 3.78 Å", "energy_meV_per_magnetic_atom": 67}, {"order": "spins opposed in half of the Co–Fe pairs at 2.66 Å, half of the Fe–Fe pairs at 2.67 Å, all of the Co–Co pairs at 3.73 Å and all of the bridged Fe–Fe pairs at 3.78 Å", "energy_meV_per_magnetic_atom": 84}, {"order": "Co opposed to Fe (spins opposed in all of the Co–Fe pairs at 2.66 Å, none of the Fe–Fe pairs at 2.67 Å, none of the Co–Co pairs at 3.73 Å and none of the bridged Fe–Fe pairs at 3.78 Å)", "energy_meV_per_magnetic_atom": 125}]}, "structure": {"cell": {"a": 3.778, "c": 3.751}, "sites": [["Fe", "2e", 0, 0.5, 0.5], ["Co", "1a", 0, 0, 0], ["Cu", "1c", 0.5, 0.5, 0], ["N", "1b", 0, 0, 0.5]], "relaxed_in": "r²SCAN", "starting_structure": "a calculated one from the Alexandria database"}, "ground_state": {"method": "r²SCAN", "program": "dft", "energy_above_hull_meV_per_atom": 158}, "notes_on_the_results": {"notes": ["By their coarse meshes of k-points, the list's energies can be several meV off.", "The polarisation is averaged over about 0.1 eV, and is negative since it favours the minority spin.", "The pairs that N bridges at over 140° are Co–N–Co at 3.75 Å (180°); and Fe–N–Fe at 3.78 Å (180°).", "This is the lowest state found from 11 collinear starts. The list's distances and energies, per Fe or Co atom, are from rougher runs with fewer k-points, on the structure relaxed from parallel spins. With the two compared states relaxed and with the full k-points, the best other state lies 38 meV per Fe or Co atom higher. The list leaves out further states, from +75 up.", "The best other state, which lay at +66 meV per Fe or Co atom in the rougher runs, has relaxed into a structure that differs from the ground state's by shifts of up to 0.10 Å. A start with parallel spins that is relaxed from there reaches no clearly lower form."]}}